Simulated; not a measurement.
{"formula": "Ru3IrO8", "space_group": "Immm", "property": "dilute substitutional solute", "of": {"solute": "Cu"}, "method": {"name": "r²SCAN supercell, relaxed in a fixed cell and corrected for its strain", "program": "dft", "known_error": "In pure non-magnetic metals, plain r²SCAN missed 22 measured heats of solution by 0.13 eV on average and up to 0.5, 32 changes of volume by 0.6 Å³ and up to 3.8, with transition metals' the worst, and 18 bindings with a vacancy by 0.07 eV and up to 0.2, and all three heats at saturation were 0.3 to 0.7 eV too high; no compound was checked; no magnet was checked in this functional."}, "notes": ["Those differ slightly, which adds to the error of any difference between the runs, and can by itself fail a check.", "No site between the atoms was calculated. Each relaxation kept its starting symmetry, so a lower form with less would have been missed. Zero-point motion and the entropy of vibrations are left out.", "An element's sites are numbered in the order in which the structure lists them.", "The values leave out spin–orbit coupling.", "The remaining notes are on the crystal's structure and ground state.", "Without a U, r²SCAN can turn an insulating oxide or halide with moments into a metal.", "The magnetic orders were compared without spin–orbit coupling, which is strong on Ru, and can change which is lowest.", "r²SCAN can give a metal moments that are too large, or that the real one lacks, and can choose the wrong order."], "structure": {"cell": {"a": 6.259, "b": 6.347, "c": 6.341}, "sites": [["Ru", "2a", 0, 0, 0], ["Ru", "4f", 0.2507, 0.5, 0], ["Ir", "2b", 0, 0.5, 0.5], ["O", "4i", 0, 0, 0.3058], ["O", "4j", 0.5, 0, 0.3061], ["O", "8n", 0.2496, 0.1941, 0]], "relaxed_in": "r²SCAN", "starting_structure": "an ordered model of a disordered alloy, made by putting other elements into a structure from the Materials Project or the Crystallography Open Database and relaxing it with the learned potential PET-OMat"}, "values": {"replaces": "Ir", "heat_of_solution_from_its_element_eV": 0.38, "chemical_potential_of_the_replaced_atom_for_that_heat_from_its_element_eV": -0.73, "heat_of_solution_at_saturation_eV": 0.82, "change_of_volume_Å3_per_solute_atom": -1.4, "solute_moment_μB": 0.4}, "ground_state": {"method": "r²SCAN", "program": "dft", "energy_above_hull_meV_per_atom": 0, "magnetic_order": "ferrimagnetic"}, "notes_on_the_results": {"notes": ["One atom of Cu took the place of one of Ir or Ru or O in a ferrimagnetic supercell of 96 atoms that repeats every 10.9 Å, and the atoms were relaxed in the fixed cell. Each of six unlike sites was calculated.", "Its heat of solution on Ir is 0.38 eV, counted from fcc Cu (space group Fm-3m). That is for the growth of the host that favours the solute most, with a chemical potential, counted from the element at 0 K, of −0.73 eV for Ir, in equilibrium with O₂ gas at 1000 K and 1 bar and solid RuO₂ from the Materials Project. It would be 0.47 eV on Ru2, 0.54 eV on Ru1, 4.97 eV on O3, 5.14 eV on O1 and 5.16 eV on O2, in the growth that favours each. So those differences aren't site preferences. In a growth in which the host is poorest in Ir, the Cu prefers the site of Ir to that of Ru2 by 0.09 eV. In a growth in which the host is poorest in Ru, the Cu prefers the site of Ir to that of Ru2 by 0.09 eV. In a growth in which the host is poorest in O, the Cu prefers the site of Ir to that of Ru2 by 0.09 eV. At saturation the heat on Ir is 0.82 eV, with chemical potentials, counted from the elements at 0 K, of −0.44 eV for Cu and −0.73 eV for Ir, in equilibrium with O₂ gas at 1000 K and 1 bar, solid RuO₂ from the Materials Project and solid CuO from the Materials Project. The higher that is, the less dissolves.", "Relaxing moves the nearest atoms: 6 O by 0.06 Å outwards on average. By the cell's stress and the host's bulk modulus, each atom of Cu would shrink the crystal by 1.4 Å³, or 14% of a mean atom's volume. The Cu has a moment of 0.39 μB, along the host's. It changes the crystal's net moment by +1.43 μB."]}, "run_times": {"this_property": ["Choice of a supercell: 4 s on 16 vCPUs (AMD EPYC).", "r²SCAN single point (12 atoms, 1,536 k-points, spin-polarised): 89 s on 4 vCPUs (Intel Xeon 6975P-C).", "r²SCAN single point, 15 runs (spin-polarised): from 26 s (12 atoms, 1,536 k-points) to 6.7 min (96 atoms, 192 k-points) on 16 vCPUs (AMD EPYC), summing to 43 min.", "r²SCAN single point, 4 runs (96 atoms, 192 k-points, spin-polarised): 6.1 to 9.4 min each on 32 vCPUs (AMD EPYC), summing to 32 min.", "r²SCAN relaxation in a fixed cell, 12 runs (96 atoms, 3×3×3 k-mesh, spin-polarised): from 1.8 min (5 steps) to 6.7 min (8 steps) on 16 vCPUs (AMD EPYC), summing to 47 min.", "r²SCAN single point (96 atoms, 3×3×3 k-mesh, spin-polarised): 4.2 min on 16 vCPUs (AMD EPYC).", "Together these used 42 vCPU-hours.", "Its runs, timed or not, include those on the perfect crystal, but not any shared ones behind its elements' energies and its competing phases."]}}